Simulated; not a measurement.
{"what": "The least recoil energy that knocks H off a surface, as in sputtering and in the ion step of plasma atomic layer etching", "surface": "hydroxylated monoclinic HfO₂(001), with 7.6 bridging OH per nm²", "kick": "It's given to the H atom, along the outward normal.", "series": "Other records change the material, its ending, the modifier, its coverage, the kicked atoms or the angle.", "method": "Born–Oppenheimer molecular dynamics in plane-wave PAW DFT, with r²SCAN in VASP, a cutoff of 400 eV and no dipole correction. It has Γ alone, Gaussian smearing of 0.08 eV, whose free energy it follows, and the PAW files H, Hf_pv and O.", "search": "The kicked atoms are given one common velocity, and the rest start still, at 0 K. Velocity Verlet moves them on VASP's forces, with no thermostat and a time step that keeps each move under about 0.1 Å. As bonds stretch, the electrons are solved again from spin-polarised starts, and a lower state is taken. A trial near the threshold then goes back to about where that state became the lower. The energy that it still gains is added to the outward motion of the kicked atoms and their ligands. A trial ends once the leading atom has turned back, or has come clear, with whatever it carries, by 2.5 Å more than the covalent radii's sum and at least 4 Å, or by 0.8 Å less once it's over the whole slab and pulled by under 0.2 eV/Å. One that does neither in 1.6 ps or 700 steps, or that nears the slab's next image, counts as not leaving. One that is clear counts as leaving if it has energy to spare. That is its kinetic energy along the normal, less the binding that remains and the numerical drift of the total energy, of which a hot molecule, or one with atoms that weren't kicked, is charged only its rise's share. The binding comes from the slab and the fragment calculated apart, each neutral and as it stands. Kicks are tried until one that takes it off and one that doesn't lie within 6%. That assumes that a stronger kick never does less, which can fail where the atom runs into others or can take them with it. Where that seemed likely, a weaker kick was tried too.", "limits": "This is one site and one direction, and counts only the first flight. What leaves is taken to be neutral, and the electrons stay in their lowest state that was found. Their total spin is free to change, which a real flight may be too quick for, and would then cost more. There are no vibrations, which would spread the threshold, and no spin–orbit coupling, which would lower it for a heavy open-shell atom. It isn't the ion energy at which sputtering begins, since an ion passes on only part of its energy, and that has to be turned outwards.", "check_against_measurements": "Three thresholds in r²SCAN were checked against electron-beam damage. A threshold's largest part is the energy to free an atom, which was checked by 24 elements' cohesive energies, without zero-point or spin–orbit terms. In r²SCAN those are a mean of 0.36 eV (6%) off, and the differences between elements 0.51 eV (25%), of which 94% have the right sign. The three thresholds meet the marks that were set beforehand, and those differences miss theirs, of 20%. Neither check has a surface of this sort, so it's unchecked.", "slab": "Hf₃₂H₁₆O₇₂, over 106 Å². The slab was cut from the bulk crystal, with 4 trilayers, of which the lowest is held. Water was split on it, at places that were sought with the learned potential PET-MAD and ranked in r²SCAN+rVV10. Its back has the same ending, which is held too. Its lattice is r²SCAN+rVV10's, from our DFT code. Its free atoms were relaxed in r²SCAN in VASP, to a largest force of 0.03 eV/Å.", "threshold_in_r²SCAN": {"eV": 6.32, "between_eV": [6.295, 6.641], "found": "where the spare energy vanishes, by interpolation", "the_H_leaves_just_above_it_as": "H", "ratio_to_the_frozen_removal_energy": 1.23, "note": "After a kick of 6.295 eV, H comes clear, but too slowly along the normal to get away. It then still has 0.9 eV of sideways motion, and wasn't followed further, so it might bounce off, and a kick under this threshold remove it in the end."}, "the_kicked_atoms": {"about": "In r²SCAN, before the kick. Bonds are judged by distance, up to 1.25 times the covalent radii's sum, but none is counted between a compound's cations, and only one for an H on a non-metal. Bader's charges scatter by about 0.1 e between like atoms.", "kicked_mass_Da": 1.0, "depth_of_the_H_under_the_highest_atom_Å": 0.0, "bonds_to_the_rest_Å": {"H–O": [0.96]}, "Bader_charges_e": {"the_kicked_H": 0.66, "mean_of_the_atoms_that_hold_it": {"O": -1.33}}, "the_slab's_gap_on_these_k_points_eV": 4.88}, "frozen_removal_energy": {"about": "The energy to take the kicked atoms far away with every atom frozen, theirs and the slab's, as single points on the r²SCAN structure. The slab and the free atoms are each neutral, and each the lowest that a few starting spins led to. The other methods start from r²SCAN's electronic states, and only rVV10 has long-range dispersion. Nothing relaxes, so it's more than a desorption energy.", "eV": {"r²SCAN": 5.12, "r²SCAN+rVV10": 5.15, "PBEsol": 5.31, "RPBE": 4.85, "HSE06": 5.18}, "the_methods": "agree that it costs energy", "spread_eV": 0.46, "spread_%_of_r²SCAN's": 9.1, "moments_in_r²SCAN_μB": {"free H": 1, "the slab that is left": 1.0}}, "trials_in_r²SCAN": [{"kick_eV": 6.295, "outcome": "H comes clear, but would fall back", "after_fs": 32, "steps_calculated": 65, "highest_rise_Å": 2.23, "kinetic_energy_along_the_normal_eV": 0.01, "binding_that_remains_eV": 0.03, "spare_eV": -0.03, "gained_by_changes_of_spin_state_eV": 0.03, "drift_of_the_total_energy_%_of_the_kick": 0.4}, {"kick_eV": 6.641, "outcome": "H leaves", "after_fs": 19, "steps_calculated": 45, "highest_rise_Å": 2.65, "kinetic_energy_along_the_normal_eV": 0.38, "binding_that_remains_eV": 0.02, "spare_eV": 0.48, "gained_by_changes_of_spin_state_eV": 0.01, "drift_of_the_total_energy_%_of_the_kick": -1.8}, {"kick_eV": 7.462, "outcome": "H leaves", "after_fs": 13, "steps_calculated": 39, "highest_rise_Å": 2.83, "kinetic_energy_along_the_normal_eV": 1.62, "binding_that_remains_eV": 0.01, "spare_eV": 1.61, "gained_by_changes_of_spin_state_eV": 0.02, "drift_of_the_total_energy_%_of_the_kick": -0.1}], "the_slowest_flight_that_left": {"about": "In r²SCAN, after the kick of 6.641 eV. The rise, the kinetic energy and the pull are along the normal, for the centre of mass of the kicked atoms with any ligands that hung on them, less any that have broken away. Their moment is that within the PAW spheres, which hold only part of it.", "columns": ["fs", "rise_Å", "kinetic_energy_eV", "the_cell's_potential_energy_eV", "pull_back_eV_per_Å", "moment_μB"], "rows": [[1.57, 0.53, 4.94, 1.6, 5.14, 0.0], [3.53, 1.04, 2.33, 3.77, 4.79, 0.0], [6.69, 1.54, 0.72, 5.06, 1.91, 0.29], [11.82, 2.03, 0.42, 5.14, 0.13, 0.37], [17.66, 2.55, 0.39, 5.21, 0.04, 0.38]], "hardest_pull_eV_per_Å": 5.32, "at_a_rise_of_Å": 0.71, "as_H_comes_clear": {"angle_from_the_normal_deg": 56, "kinetic_energy_of_its_sideways_motion_eV": 0.84, "kinetic_energy_of_the_slab_eV": 0.08, "largest_move_of_an_atom_of_the_slab_Å": 0.18}}, "least_energy_of_a_particle_that_could_give_the_kick": {"about": "By the kinematics of one elastic head-on collision, from the r²SCAN threshold. They hold only for one direct hit from behind the atom, as by an electron that has crossed a thin foil, and aren't thresholds for a plasma's ions.", "an_ion_eV": {"He": 9.83, "Ne": 34.9, "Ar": 65.8, "Kr": 134.0, "Xe": 209.0}, "an_electron_keV": 2.9}, "tests_of_the_method": {"The frozen removal energy in r²SCAN on a shifted 2×2 mesh": {"eV": 5.13, "difference_eV": 0.01, "difference_%": 0.2}, "The frozen removal energy in r²SCAN with harder or semicore PAW files at 600 eV": {"eV": 5.13, "difference_eV": 0.01, "difference_%": 0.3}}, "structure": {"about": "In Å, with atoms counted from 0.", "cell": [[10.179, 0.0, 0.0], [0.0, 10.368, 0.0], [0.0, 0.0, 25.5]], "symbols": ["H", "H", "H", "H", "O", "O", "O", "O", "H", "H", "H", "H", "O", "O", "O", "O", "O", "O", "O", "O", "Hf", "Hf", "Hf", "Hf", "Hf", "Hf", "Hf", "Hf", "O", "O", "O", "O", "O", "O", "O", "O", "O", "O", "O", "O", "O", "O", "O", "O", "Hf", "Hf", "Hf", "Hf", "Hf", "Hf", "Hf", "Hf", "O", "O", "O", "O", "O", "O", "O", "O", "O", "O", "O", "O", "O", "O", "O", "O", "Hf", "Hf", "Hf", "Hf", "Hf", "Hf", "Hf", "Hf", "O", "O", "O", "O", "O", "O", "O", "O", "O", "O", "O", "O", "O", "O", "O", "O", "Hf", "Hf", "Hf", "Hf", "Hf", "Hf", "Hf", "Hf", "O", "O", "O", "O", "O", "O", "O", "O", "H", "H", "H", "H", "O", "O", "O", "O", "H", "H", "H", "H"], "positions": [[8.379, 7.145, 2.0], [3.289, 7.146, 2.0], [3.292, 1.962, 2.0], [8.381, 1.962, 2.001], [8.919, 6.507, 2.472], [3.829, 6.508, 2.472], [8.92, 1.324, 2.473], [3.831, 1.323, 2.473], [0.564, 5.377, 2.64], [0.565, 0.193, 2.641], [5.654, 0.192, 2.641], [5.653, 5.374, 2.643], [9.429, 9.07, 2.774], [4.34, 9.07, 2.774], [9.429, 3.885, 2.775], [4.339, 3.886, 2.775], [1.187, 5.975, 3.099], [6.277, 0.791, 3.099], [1.188, 0.791, 3.1], [6.276, 5.973, 3.1], [2.993, 4.966, 3.691], [8.083, 4.966, 3.691], [2.994, 10.15, 3.691], [8.083, 10.15, 3.691], [10.158, 7.59, 3.924], [5.069, 7.59, 3.924], [10.158, 2.406, 3.924], [5.069, 2.406, 3.925], [1.733, 8.621, 4.218], [6.823, 8.621, 4.218], [6.823, 3.437, 4.218], [1.733, 3.438, 4.218], [3.592, 6.409, 5.028], [8.681, 6.409, 5.028], [3.591, 1.225, 5.029], [8.681, 1.225, 5.029], [4.026, 9.074, 5.309], [9.116, 3.89, 5.309], [4.026, 3.89, 5.309], [9.116, 9.074, 5.309], [0.815, 6.826, 5.827], [5.904, 6.826, 5.827], [5.904, 1.642, 5.827], [0.815, 1.642, 5.828], [7.548, 7.955, 6.194], [2.459, 7.954, 6.194], [7.548, 2.77, 6.194], [2.459, 2.77, 6.194], [4.701, 5.403, 6.651], [9.79, 5.403, 6.651], [4.7, 0.219, 6.651], [9.79, 0.219, 6.651], [6.382, 4.253, 6.943], [1.293, 9.437, 6.943], [6.382, 9.437, 6.943], [1.293, 4.253, 6.943], [8.223, 6.512, 7.585], [3.134, 6.512, 7.585], [8.224, 1.328, 7.585], [3.134, 1.328, 7.585], [3.617, 9.024, 7.871], [8.707, 9.024, 7.871], [8.707, 3.84, 7.871], [3.617, 3.84, 7.871], [0.367, 6.095, 8.516], [5.456, 0.91, 8.517], [5.456, 6.094, 8.517], [0.367, 0.91, 8.517], [2.053, 10.131, 8.806], [2.053, 4.946, 8.806], [7.142, 10.131, 8.806], [7.142, 4.946, 8.806], [9.38, 7.584, 9.263], [4.291, 7.584, 9.263], [9.38, 2.4, 9.263], [4.291, 2.4, 9.263], [0.856, 8.698, 9.617], [5.945, 8.698, 9.617], [5.945, 3.514, 9.617], [0.856, 3.514, 9.617], [2.722, 6.46, 10.153], [7.811, 6.46, 10.153], [2.722, 1.275, 10.153], [7.811, 1.275, 10.153], [8.258, 9.127, 10.425], [3.169, 9.127, 10.425], [8.258, 3.943, 10.425], [3.169, 3.943, 10.425], [10.099, 6.933, 11.251], [5.009, 6.933, 11.251], [10.099, 1.749, 11.251], [5.009, 1.749, 11.251], [6.767, 7.945, 11.524], [1.678, 7.945, 11.524], [6.767, 2.761, 11.524], [1.678, 2.761, 11.524], [8.839, 0.214, 11.77], [3.749, 0.214, 11.77], [3.749, 5.398, 11.77], [8.839, 5.398, 11.77], [5.569, 4.395, 12.318], [0.479, 9.579, 12.319], [5.569, 9.579, 12.318], [0.479, 4.395, 12.318], [7.502, 6.488, 12.692], [2.413, 6.488, 12.692], [2.413, 1.304, 12.692], [7.502, 1.303, 12.692], [6.196, 4.999, 12.774], [6.195, 10.182, 12.775], [1.105, 10.181, 12.776], [1.106, 4.998, 12.775], [8.004, 9.042, 12.964], [2.915, 9.042, 12.964], [2.915, 3.858, 12.964], [8.004, 3.857, 12.964], [3.428, 8.402, 13.47], [8.517, 8.402, 13.469], [8.518, 3.218, 13.469], [3.428, 3.218, 13.47]], "held_atoms": [0, 1, 2, 3, 4, 5, 6, 7, 8, 9, 10, 11, 12, 13, 14, 15, 16, 17, 18, 19, 20, 21, 22, 23, 24, 25, 26, 27, 28, 29, 30, 31, 32, 33, 34, 35], "kicked_atoms": [116], "direction_of_the_kick": [0, 0, 1], "moves_of_over_0.2_Å_by_the_end_of_the_trial_at_6.641_eV": {"H 116": [-1.34, 1.55, 2.65]}}, "run_times": ["r²SCAN relaxation in VASP (120 atoms): 530 s on 32 vCPUs (AMD EPYC).", "single point in VASP (r²SCAN), 9 runs (119 to 120 atoms): 121 to 699 s each on 32 vCPUs (AMD EPYC, Intel Xeon).", "single points of a free atom or molecule in VASP, in several spin states (r²SCAN), 2 runs (1 atoms): 19 to 30 s each on 16 vCPUs (AMD EPYC, Intel Xeon).", "a leg of a r²SCAN trajectory in VASP, 4 runs (120 atoms): 470 to 4,598 s each on 32 vCPUs (AMD EPYC).", "single points in VASP (r²SCAN, r²SCAN+rVV10, PBEsol, RPBE), 2 runs (119 to 120 atoms): 295 to 728 s each on 32 vCPUs (Intel Xeon).", "single points of a free atom or molecule in VASP, in several spin states (r²SCAN, r²SCAN+rVV10, PBEsol, RPBE) (1 atoms): 44 s on 16 vCPUs (Intel Xeon).", "r²SCAN single point in VASP, with Bader's charges by critic2 (120 atoms): 153 s on 32 vCPUs (AMD EPYC).", "single points in VASP (r²SCAN, HSE06), 2 runs (119 to 120 atoms): 839 to 1,393 s each on 32 vCPUs (AMD EPYC).", "single points of a free atom or molecule in VASP, in several spin states (r²SCAN, HSE06) (1 atoms): 64 s on 16 vCPUs (AMD EPYC)."]}